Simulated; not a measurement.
{"formula": "Ag5IO6", "space_group": "R-3c", "property": "relaxed structure and ground state", "method": {"name": "LAK", "program": "VASP 6.6.1", "in_general": "The crystal is relaxed with density functional theory in VASP, a plane-wave PAW code, using LAK, a meta-GGA functional, with spin. DFT starts from a learned potential's guess (PET-MAD or PET-OMat) where that lies near the starting structure, and from the starting structure too where the guess goes far. A few collinear magnetic orders are tried wherever a moment survives, and the relaxation keeps the starting symmetry unless such an order lowers it. All this is at 0 K, for perfectly ordered crystals, without zero-point energy, spin–orbit coupling, a Hubbard U or long-range dispersion forces. VASP gives the energies, forces and stresses, and our own optimiser moves the atoms and the cell, with the stress corrected for the finite cutoff."}, "structure": {"cell": {"a": 6.036, "c": 32.852}, "sites": [["Ag", "12c", 0, 0, 0.1533], ["Ag", "18e", 0.3037, 0, 0.25], ["I", "6b", 0, 0, 0], ["O", "36f", 0.0446, 0.2778, 0.4668]], "relaxed_in": "LAK", "starting_structure": "a measured one from the Crystallography Open Database", "before_relaxation": {"space_group": "R-3c", "cell": {"a": 5.937, "c": 32.147}, "sites": [["Ag", "12c", 0, 0, 0.1555], ["Ag", "18e", 0.3046, 0, 0.25], ["I", "6b", 0, 0, 0], ["O", "36f", 0.033, 0.2779, 0.4659]]}}, "values": {"volume_Å3_per_atom": 14.4, "density_g_per_cm3": 7.33, "formation_energy_eV_per_atom": -0.433, "band_gap_eV": 0.41, "least_direct_gap_eV": 0.46, "magnetic_order": "none"}, "measured": ["Measured at an unlisted temperature: a = 5.937 Å and c = 32.147 Å (Kovalevskiy and Jansen, Zeitschrift für anorganische und allgemeine Chemie, 2006; COD 1509923). The relaxed volume is 5.6% larger. In the measured cell, the relaxed fractional coordinates put every atom within 0.08 Å of its measured place."], "notes_on_the_results": {"notes": ["Relaxed Ag₅IO₆: space group R-3c, 24 atoms in the primitive cell, 14.40 Å³ per atom, 7.33 g/cm³", "Neighbours: Ag1 has 6 O (3 at 2.55 and 3 at 2.61 Å) and 3 Ag at 3.12 Å. Ag2 has 6 O (2 at 2.26, 2 at 2.76 and 2 at 2.90 Å, the nearest two 162° apart) and 4 Ag (2 at 3.12 and 2 at 3.18 Å). I has 6 O at 1.90 Å [IO₆ octahedron]. O has 1 I at 1.90 Å and 5 Ag (1 at 2.26 and 4 at 2.55 to 2.90 Å).", "DFT ends in this structure both from the starting structure and from a learned potential's guess.", "Formation energy: −0.433 eV per atom, from fcc Ag (space group Fm-3m), solid I₂ (space group Cmce) and O₂ molecules.", "Magnetism: no moments. No lower state came from starting with parallel or opposed spins.", "Band gap (LAK): 0.41 eV, indirect, from the zone-boundary point k = (0, 0.5, 1) to Γ. The least direct gap is 0.46 eV, at Γ. Here k is in the reciprocal axes of the conventional cell."]}, "run_times": {"this_calculation": ["VASP, LAK single point, 4 runs (24 atoms, light settings): from 4.6 min (32 k-points) to 11 min (32 k-points, spin-polarised) on 4 vCPUs (Intel Xeon), summing to 28 min.", "VASP, LAK single point, 4 runs (24 atoms): from 3.4 min (128 k-points) to 7.1 min (32 k-points, spin-polarised, light settings) on 16 vCPUs, summing to 22 min.", "The learned potential PET-OMat, finite-difference Hessian to precondition DFT's relaxation, 2 runs (24 atoms): 13 s each on 4 vCPUs (AMD EPYC).", "VASP, LAK relaxation, 2 runs (24 atoms): 5.8 min (25 k-points, 5 steps) and 9.3 min (32 k-points, 6 steps) on 16 vCPUs (Intel Xeon).", "VASP, LAK single point with band energies (24 atoms, 64 k-points, bands at 70 k-points): 19 min on 16 vCPUs (AMD EPYC).", "Together these used 17 vCPU-hours."]}}